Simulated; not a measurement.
{"film": "organosilicate glass (SiCOH) with one methyl group to three Si", "gas": "HCl", "bond": "Si–O", "reaction": "Si–O + HCl → Si–Cl + H–O", "method": "Plane-wave PAW DFT in VASP 6.6.1, at Γ, in fixed periodic cells with one molecule and no spin. The learned potential PET-MAD, with D3(BJ), proposed paths from each bond's roomiest sides, chose the bonds that DFT repeats, and chose the optimiser's steps. r²SCAN+rVV10 converged every minimum and saddle on its own forces at 400 eV, and relaxed down both sides of each saddle. Vibrations, and the energies that an outcome or a doubt quotes, are also at those settings. The other energies are single points at those structures, at 600 eV and with harder PAW datasets for most non-metals, in r²SCAN+rVV10, r²SCAN, rev-vdW-DF2 and PBE0-D3(BJ), of which the last three may prefer other structures. The top and the products were also tried as a triplet and with opposed spins, in r²SCAN+rVV10.", "cells": "The film is modelled by 5 periodic cells, with no surface, which were chosen from 12 for a low energy and a wide gap. Each was built from chosen groups, with no dangling bond, by Wooten, Winer and Weaire's bond switching on our own rough springs, at a chosen 1.72 g/cm³, so its chemistry is assumed, and a deposited film has more defects. The learned potential PET-MAD-S 1.6 then relaxed each, with or without a brief anneal, and kept whichever of 60 or more local disturbances lowered it, and r²SCAN+rVV10 relaxed it to zero stress. This record uses 3 of them, with their atoms relaxed again in VASP.", "atoms_in_a_cell": {"Si": 30, "C": 10, "O": 55, "H": 30}, "check_against_measurements": "These reactions missed our check against the literature, which is thin, and covers only H₂O and H₂ at Si–O, Ge–O, Si–Si and Si–N. With zero-point energies, r²SCAN+rVV10's lowest energies of reaction were 0.5 to 1.6 eV under four measured enthalpies, in silica, a sodium silicate and amorphous silicon, with one sign right. That mean error of 1.1 eV, or 530% of their size, misses both our first mark of 35% and the looser 0.3 eV that replaced it. Looking afterwards, we found each measured value between our lowest and typical ones, so these quickly made cells' most strained bonds are probably weaker than those that such measurements see. Only two of three measured orders were right, as H₂ came out harder to free from silicon than from its nitride. Two barriers met their mark of 25% on average, which says little: H₂'s release from silicon was 36% too high, and SiO₂'s typical barrier for H₂O matched a value that a model only extrapolates from the growth of cracks.", "known_errors": "In 14 such reactions of small molecules, all four functionals put the top too low against CCSD(T), by 0.16 to 0.23 eV on average (12 to 18%). So their agreement doesn't bound the error, and a rate may be 10³ to 10⁴ times too high at 25 °C, though tunnelling would raise the true one. Their energies of reaction were 0.03 to 0.05 eV off (4 to 8%). At 26 bonds in films, none of them a sulphide or selenide, our second DFT code agreed in r²SCAN+rVV10 to about 0.01 eV (1 to 2%). So did a 2×2×2 mesh, but for In₂O₃ and silicon's Si–Si, where it was 0.05 to 0.08 eV higher (3 to 13%). The search can miss the molecule's lowest pose near a bond, which leaves a barrier too low. The rest is by the learned potential. In a cell twice as wide, tops moved by 0.05 eV on average (3%) and products by 0.08 eV (13%), mostly down. The choice of random bonds leaves a typical value unsure by about 0.2 eV (11% of a top, and 27% of an energy of reaction), and a lowest value depends on these cells' few most strained bonds. In eight cases of silicon's compounds with no metal, a search with twice the effort moved no lowest or median top or energy of reaction by over 0.07 eV (7% of their mean size).", "definitions": "The molecule H–Y splits across one of the film's bonds M–X, to give M–Y and X–H. Here M is Si, X is O, and Y is the molecule's Cl. Energies over the free gas include the strain of making room in a cell of fixed volume, which a surface would spare, and which can outweigh the bonds' own energies in a dense film or for a large molecule. The molecule reacts alone, inside the film. A second molecule, a surface, a charge or a radical can lower the barrier greatly. Other reactions, as where H goes to an atom that isn't bonded to M, weren't searched, and may be easier or end lower. These products too may lie lower once they have moved further apart. The top is the path's highest saddle, and the barrier counts from the lowest minimum found before it, which is usually the intact molecule near the bond or bound to M. Its way through the film to that minimum isn't included, and may be the slower step. The potential also proposed other forms of the molecule and of the products near the path's two ends, and the ways between those and the path weren't followed. The energy of reaction is that of the products' lowest form found. Where the film relaxed lower once the gas was taken away, energies count from that. Rates are for one bond, by harmonic transition-state theory, with no tunnelling or back reaction. Only the molecule, M, X and X's own H vibrate, none more softly than 60 cm⁻¹. A prefactor goes with the barrier as given, and so holds the zero-point term. The rate at 1 bar is the rate once there times the chance that a molecule is there, in equilibrium with an ideal gas, and free energies have each gas at 1 bar. The film needn't last at these temperatures.", "search": "The cells have 330 such bonds. The potential searched 24 at random, and 24 more whose tops or products were their cell's lowest in a quicker look at the rest. At the random ones it found a saddle at 19 and products that didn't last at 5. Those counts aren't DFT's.", "summary_eV": {"the lowest top over the free gas": {"r²SCAN+rVV10": 0.76, "r²SCAN": 0.99, "rev-vdW-DF2": 0.78, "PBE0-D3(BJ)": 0.78}, "the barrier at the bond with the lowest top": {"r²SCAN+rVV10": 1.16, "r²SCAN": 1.21, "rev-vdW-DF2": 1.2, "PBE0-D3(BJ)": 1.2}, "the lowest energy of reaction": {"r²SCAN+rVV10": -0.39, "r²SCAN": -0.22, "rev-vdW-DF2": -0.35, "PBE0-D3(BJ)": -0.44}, "a typical top over the free gas": {"r²SCAN+rVV10": 1.46, "r²SCAN": 1.71, "rev-vdW-DF2": 1.42, "PBE0-D3(BJ)": 1.49, "note": "It's over 3 bonds. A doubt at one of them: The path's stretches weren't all joined by saddles' own descents, so it may have a further hump."}, "a typical barrier": {"r²SCAN+rVV10": 1.55, "r²SCAN": 1.57, "rev-vdW-DF2": 1.46, "PBE0-D3(BJ)": 1.55, "note": "It's over 3 bonds. A doubt at one of them: The path's stretches weren't all joined by saddles' own descents, so it may have a further hump."}, "a typical energy of reaction": {"r²SCAN+rVV10": 0.91, "r²SCAN": 1.18, "rev-vdW-DF2": 0.94, "PBE0-D3(BJ)": 0.94, "note": "It's over 3 bonds."}}, "methods_agree_on": {"the sign of the lowest energy of reaction": true, "the sign of a typical energy of reaction": true, "the order of the bonds' tops": true, "the order of their energies of reaction": true}, "bonds": [{"cell": 1, "atoms_M_and_X": [16, 77], "chosen_for": "low products", "outcome": "The path has one saddle. With the rest of the film held, the reacting atoms have no unstable vibration at the top, so their softest stands in for it, and any rate is rougher.", "over_the_free_gas_and_the_bare_film_eV": {"before the top": {"r²SCAN+rVV10": -0.12, "r²SCAN": 0.14, "rev-vdW-DF2": -0.05, "PBE0-D3(BJ)": -0.06}, "top": {"r²SCAN+rVV10": 1.07, "r²SCAN": 1.31, "rev-vdW-DF2": 0.98, "PBE0-D3(BJ)": 1.11}, "products": {"r²SCAN+rVV10": -0.39, "r²SCAN": -0.22, "rev-vdW-DF2": -0.35, "PBE0-D3(BJ)": -0.44}}, "barrier_eV": {"r²SCAN+rVV10": 1.18, "r²SCAN": 1.17, "rev-vdW-DF2": 1.03, "PBE0-D3(BJ)": 1.17}, "r²SCAN+rVV10": {"zero-point_energies_to_add_eV": {"before the top": 0.06, "top": 0.1, "products": 0.13}, "bare_film": {"M's_neighbours_Å": "O 1.63, O 1.63, O 1.65, C 1.83", "X's_neighbours_Å": "Si 1.63, Si 1.63", "angles_at_X_from_M_degrees": [151], "distances_Å": {"M–X": 1.63}, "Bader_charges": {"M": 3.15, "X": -1.65}, "gap_at_Γ_eV": {"r²SCAN+rVV10": 6.2, "PBE0-D3(BJ)": 8.0}}, "before the top": {"distances_Å": {"M–X": 1.66, "M–Y": 3.67, "Y–H": 1.3, "X–H": 1.79}, "Bader_charges": {"M": 3.14, "X": -1.64, "Y": -0.38, "H": 0.37}, "Y's_neighbours_Å": "H 1.30", "gap_at_Γ_eV": {"r²SCAN+rVV10": 6.11, "PBE0-D3(BJ)": 7.85}}, "top": {"distances_Å": {"M–X": 2.0, "M–Y": 2.41, "Y–H": 1.9, "X–H": 1.01}, "Bader_charges": {"M": 3.03, "X": -1.53, "Y": -0.71, "H": 0.65}, "gap_at_Γ_eV": {"r²SCAN+rVV10": 5.41, "PBE0-D3(BJ)": 7.04}}, "products": {"distances_Å": {"M–X": 4.18, "M–Y": 2.07, "Y–H": 2.36, "X–H": 0.97}, "Bader_charges": {"M": 3.08, "X": -1.46, "Y": -0.77, "H": 0.64}, "Y's_neighbours_Å": "Si 2.07", "gap_at_Γ_eV": {"r²SCAN+rVV10": 6.11, "PBE0-D3(BJ)": 7.97}}, "atoms_about_M_at_the_top_Å": "Si(M) 0.00 0.00 0.00; O 1.33 -0.22 0.91; O -1.28 -0.22 1.06; C -0.26 1.79 -0.43; O(X) -0.41 -1.82 -0.72; H(H) -0.05 -1.60 -1.63; Cl(Y) 1.05 -0.16 -2.16; H 0.72 2.24 -0.62; H -0.85 1.89 -1.34; H -0.78 2.31 0.39; Si -0.18 -3.49 -0.42; O 0.69 -3.59 0.94; O 0.73 -3.99 -1.68; C -1.70 -4.49 -0.37", "rates": {"25 °C": {"log10_prefactor_per_s": 11.6, "log10_rate_once_there_per_s": -8.4, "log10_rate_at_1_bar_per_s": -14.4, "its_range_over_the_methods": [-18.6, -13.1], "free_energy_of_reaction_eV": 0.17}, "400 °C": {"log10_prefactor_per_s": 11.9, "log10_rate_once_there_per_s": 3.1, "log10_rate_at_1_bar_per_s": -3.5, "its_range_over_the_methods": [-5.4, -2.9], "free_energy_of_reaction_eV": 0.72}, "900 °C": {"log10_prefactor_per_s": 12.0, "log10_rate_once_there_per_s": 7.0, "log10_rate_at_1_bar_per_s": 0.3, "its_range_over_the_methods": [-0.8, 0.6], "free_energy_of_reaction_eV": 1.41}}}}, {"cell": 2, "atoms_M_and_X": [5, 76], "chosen_for": "being typical", "outcome": "The path has 2 saddles. The barrier counts from another minimum of the molecule's, which lies 0.78 eV under the path's start. With the rest of the film held, the reacting atoms have no unstable vibration at the top, so their softest stands in for it, and any rate is rougher.", "over_the_free_gas_and_the_bare_film_eV": {"before the top": {"r²SCAN+rVV10": -0.18, "r²SCAN": 0.05, "rev-vdW-DF2": -0.1, "PBE0-D3(BJ)": -0.14}, "top": {"r²SCAN+rVV10": 1.29, "r²SCAN": 1.54, "rev-vdW-DF2": 1.33, "PBE0-D3(BJ)": 1.33}, "products": {"r²SCAN+rVV10": 1.07, "r²SCAN": 1.32, "rev-vdW-DF2": 1.15, "PBE0-D3(BJ)": 1.1}}, "barrier_eV": {"r²SCAN+rVV10": 1.48, "r²SCAN": 1.48, "rev-vdW-DF2": 1.43, "PBE0-D3(BJ)": 1.46}, "r²SCAN+rVV10": {"zero-point_energies_to_add_eV": {"before the top": 0.06, "top": 0.13, "products": 0.13}, "each_step's_start,_saddle_and_end_over_the_path's_start,_at_the_search's_settings,_eV": [[-0.72, 0.71, 0.52], [0.52, 0.63, 0.56]], "bare_film": {"M's_neighbours_Å": "O 1.60, O 1.61, O 1.62, O 1.62", "X's_neighbours_Å": "Si 1.62, Si 1.62", "angles_at_X_from_M_degrees": [137], "distances_Å": {"M–X": 1.62}, "Bader_charges": {"M": 3.27, "X": -1.63}, "gap_at_Γ_eV": {"r²SCAN+rVV10": 6.16, "PBE0-D3(BJ)": 7.95}}, "before the top": {"distances_Å": {"M–X": 1.62, "M–Y": 3.67, "Y–H": 1.3, "X–H": 2.5}, "Bader_charges": {"M": 3.27, "X": -1.64, "Y": -0.38, "H": 0.36}, "Y's_neighbours_Å": "H 1.30", "gap_at_Γ_eV": {"r²SCAN+rVV10": 6.1, "PBE0-D3(BJ)": 7.83}}, "top": {"distances_Å": {"M–X": 1.99, "M–Y": 2.15, "Y–H": 2.76, "X–H": 0.97}, "Bader_charges": {"M": 3.19, "X": -1.47, "Y": -0.76, "H": 0.64}, "gap_at_Γ_eV": {"r²SCAN+rVV10": 5.61, "PBE0-D3(BJ)": 7.36}}, "products": {"distances_Å": {"M–X": 3.44, "M–Y": 2.06, "Y–H": 2.23, "X–H": 0.96}, "Bader_charges": {"M": 3.2, "X": -1.46, "Y": -0.76, "H": 0.64}, "Y's_neighbours_Å": "Si 2.06", "gap_at_Γ_eV": {"r²SCAN+rVV10": 6.15, "PBE0-D3(BJ)": 7.97}}, "atoms_about_M_at_the_top_Å": "Si(M) 0.00 0.00 0.00; O -1.33 -0.07 -0.93; O -0.26 -0.31 1.60; O 0.76 -1.44 -0.29; O(X) -0.51 1.83 0.59; Cl(Y) 1.46 1.16 -1.07; H(H) 0.20 2.19 1.15; Si 2.34 -1.64 -0.04; Si -1.58 -0.39 -2.51; Si -1.50 3.03 0.02; O -1.85 1.40 2.87; H 1.70 2.16 2.49; O -0.82 3.51 -1.34; O -2.97 2.43 -0.17; H 2.80 2.50 1.12; C 2.73 2.10 2.13; O -1.39 4.12 1.21", "rates": {"25 °C": {"log10_prefactor_per_s": 11.0, "log10_rate_once_there_per_s": -13.9, "log10_rate_at_1_bar_per_s": -18.8, "its_range_over_the_methods": [-23.0, -18.8], "free_energy_of_reaction_eV": 1.65}, "400 °C": {"log10_prefactor_per_s": 11.7, "log10_rate_once_there_per_s": 0.6, "log10_rate_at_1_bar_per_s": -5.5, "its_range_over_the_methods": [-7.3, -5.5], "free_energy_of_reaction_eV": 2.21}, "900 °C": {"log10_prefactor_per_s": 11.9, "log10_rate_once_there_per_s": 5.6, "log10_rate_at_1_bar_per_s": -0.8, "its_range_over_the_methods": [-1.9, -0.8], "free_energy_of_reaction_eV": 2.93}}}, "doubts": ["Some of these results are doubtful; see the notes after them."], "notes_on_the_results": {"doubts": ["The path's stretches weren't all joined by saddles' own descents, so it may have a further hump."]}}, {"cell": 2, "atoms_M_and_X": [24, 41], "chosen_for": "being typical", "outcome": "The path has 2 saddles. The barrier counts from another minimum of the molecule's, which lies 0.08 eV under the path's start.", "over_the_free_gas_and_the_bare_film_eV": {"before the top": {"r²SCAN+rVV10": -0.35, "r²SCAN": -0.15, "rev-vdW-DF2": -0.31, "PBE0-D3(BJ)": -0.35}, "top": {"r²SCAN+rVV10": 1.44, "r²SCAN": 1.71, "rev-vdW-DF2": 1.41, "PBE0-D3(BJ)": 1.46}, "products": {"r²SCAN+rVV10": 0.56, "r²SCAN": 0.85, "rev-vdW-DF2": 0.61, "PBE0-D3(BJ)": 0.62}}, "barrier_eV": {"r²SCAN+rVV10": 1.79, "r²SCAN": 1.85, "rev-vdW-DF2": 1.72, "PBE0-D3(BJ)": 1.81}, "r²SCAN+rVV10": {"zero-point_energies_to_add_eV": {"before the top": 0.06, "top": 0.11, "products": 0.12}, "top's_imaginary_wavenumber_with_the_rest_of_the_film_held_per_cm": 192, "each_step's_start,_saddle_and_end_over_the_path's_start,_at_the_search's_settings,_eV": [[0.0, 1.76, 1.58], [1.58, 1.65, 0.89]], "bare_film": {"M's_neighbours_Å": "O 1.60, O 1.60, O 1.62, O 1.63", "X's_neighbours_Å": "Si 1.62, Si 1.62", "angles_at_X_from_M_degrees": [132], "distances_Å": {"M–X": 1.62}, "Bader_charges": {"M": 3.27, "X": -1.63}, "gap_at_Γ_eV": {"r²SCAN+rVV10": 6.16, "PBE0-D3(BJ)": 7.95}}, "before the top": {"distances_Å": {"M–X": 1.62, "M–Y": 4.17, "Y–H": 1.3, "X–H": 3.09}, "Bader_charges": {"M": 3.27, "X": -1.63, "Y": -0.4, "H": 0.37}, "Y's_neighbours_Å": "H 1.30", "gap_at_Γ_eV": {"r²SCAN+rVV10": 6.14, "PBE0-D3(BJ)": 7.95}}, "top": {"distances_Å": {"M–X": 2.0, "M–Y": 2.23, "Y–H": 2.64, "X–H": 0.97}, "Bader_charges": {"M": 3.2, "X": -1.49, "Y": -0.76, "H": 0.67}, "gap_at_Γ_eV": {"r²SCAN+rVV10": 5.4, "PBE0-D3(BJ)": 7.15}}, "products": {"distances_Å": {"M–X": 3.47, "M–Y": 2.04, "Y–H": 3.68, "X–H": 0.96}, "Bader_charges": {"M": 3.2, "X": -1.47, "Y": -0.75, "H": 0.66}, "Y's_neighbours_Å": "Si 2.04", "gap_at_Γ_eV": {"r²SCAN+rVV10": 6.21, "PBE0-D3(BJ)": 7.98}}, "atoms_about_M_at_the_top_Å": "Si(M) 0.00 0.00 0.00; O -0.05 0.42 -1.55; O 1.19 0.74 0.83; O 0.75 -1.50 -0.09; O(X) -1.56 -1.13 0.50; Cl(Y) -1.47 1.55 0.63; H(H) -1.82 -0.94 1.42; Si -2.89 -1.41 -0.51; O -2.67 -0.57 -1.86; O -2.82 -2.98 -0.87; O -4.16 -0.94 0.30; H -0.74 4.40 0.68; O -1.93 -2.55 3.49", "rates": {"25 °C": {"log10_prefactor_per_s": 11.2, "log10_rate_once_there_per_s": -19.1, "log10_rate_at_1_bar_per_s": -20.8, "its_range_over_the_methods": [-25.2, -20.3], "free_energy_of_reaction_eV": 1.1}, "400 °C": {"log10_prefactor_per_s": 11.7, "log10_rate_once_there_per_s": -1.7, "log10_rate_at_1_bar_per_s": -6.1, "its_range_over_the_methods": [-8.1, -5.9], "free_energy_of_reaction_eV": 1.64}, "900 °C": {"log10_prefactor_per_s": 11.9, "log10_rate_once_there_per_s": 4.2, "log10_rate_at_1_bar_per_s": -1.0, "its_range_over_the_methods": [-2.2, -0.9], "free_energy_of_reaction_eV": 2.32}}}}, {"cell": 3, "atoms_M_and_X": [8, 63], "chosen_for": "being typical", "outcome": "The path has 2 saddles.", "over_the_free_gas_and_the_bare_film_eV": {"before the top": {"r²SCAN+rVV10": 0.29, "r²SCAN": 0.51, "rev-vdW-DF2": 0.3, "PBE0-D3(BJ)": 0.31}, "top": {"r²SCAN+rVV10": 1.66, "r²SCAN": 1.89, "rev-vdW-DF2": 1.53, "PBE0-D3(BJ)": 1.68}, "products": {"r²SCAN+rVV10": 1.08, "r²SCAN": 1.35, "rev-vdW-DF2": 1.05, "PBE0-D3(BJ)": 1.12}}, "barrier_eV": {"r²SCAN+rVV10": 1.37, "r²SCAN": 1.38, "rev-vdW-DF2": 1.22, "PBE0-D3(BJ)": 1.37}, "r²SCAN+rVV10": {"zero-point_energies_to_add_eV": {"before the top": 0.06, "top": 0.11, "products": 0.14}, "top's_imaginary_wavenumber_with_the_rest_of_the_film_held_per_cm": 226, "each_step's_start,_saddle_and_end_over_the_path's_start,_at_the_search's_settings,_eV": [[0.0, 1.4, 1.03], [1.03, 1.26, 0.87]], "bare_film": {"M's_neighbours_Å": "O 1.63, O 1.63, O 1.64, C 1.83", "X's_neighbours_Å": "Si 1.62, Si 1.63", "angles_at_X_from_M_degrees": [144], "distances_Å": {"M–X": 1.63}, "Bader_charges": {"M": 3.15, "X": -1.64}, "gap_at_Γ_eV": {"r²SCAN+rVV10": 6.27, "PBE0-D3(BJ)": 8.08}}, "before the top": {"distances_Å": {"M–X": 1.61, "M–Y": 3.78, "Y–H": 1.31, "X–H": 3.37}, "Bader_charges": {"M": 3.15, "X": -1.64, "Y": -0.44, "H": 0.41}, "Y's_neighbours_Å": "H 1.31", "gap_at_Γ_eV": {"r²SCAN+rVV10": 6.18, "PBE0-D3(BJ)": 7.96}}, "top": {"distances_Å": {"M–X": 1.91, "M–Y": 2.26, "Y–H": 3.02, "X–H": 0.97}, "Bader_charges": {"M": 3.05, "X": -1.49, "Y": -0.77, "H": 0.66}, "gap_at_Γ_eV": {"r²SCAN+rVV10": 5.1, "PBE0-D3(BJ)": 6.81}}, "products": {"distances_Å": {"M–X": 3.52, "M–Y": 2.08, "Y–H": 2.43, "X–H": 0.96}, "Bader_charges": {"M": 3.05, "X": -1.46, "Y": -0.76, "H": 0.64}, "Y's_neighbours_Å": "Si 2.08", "gap_at_Γ_eV": {"r²SCAN+rVV10": 6.19, "PBE0-D3(BJ)": 8.01}}, "atoms_about_M_at_the_top_Å": "Si(M) 0.00 0.00 0.00; O -0.23 1.33 0.94; O -1.22 -0.95 0.70; C 1.27 -1.37 0.03; O(X) -1.29 0.40 -1.35; Cl(Y) 1.36 1.26 -1.29; H(H) -1.65 1.26 -1.07; H 0.97 -2.13 -0.71; H 1.25 -1.87 1.00; H 2.28 -1.04 -0.21; H 0.53 -1.30 -2.94; Si -1.34 0.22 -3.06; C 0.18 -0.57 -3.68; H 1.00 0.12 -3.87; O -2.59 -0.77 -3.33; O -1.76 1.73 -3.51; H -3.85 2.52 -1.23; H 2.33 2.60 -3.37; H 3.18 3.22 -1.95", "rates": {"25 °C": {"log10_prefactor_per_s": 11.6, "log10_rate_once_there_per_s": -11.6, "log10_rate_at_1_bar_per_s": -24.6, "its_range_over_the_methods": [-28.6, -22.4], "free_energy_of_reaction_eV": 1.65}, "400 °C": {"log10_prefactor_per_s": 12.2, "log10_rate_once_there_per_s": 2.0, "log10_rate_at_1_bar_per_s": -7.9, "its_range_over_the_methods": [-9.7, -6.9], "free_energy_of_reaction_eV": 2.21}, "900 °C": {"log10_prefactor_per_s": 12.5, "log10_rate_once_there_per_s": 6.6, "log10_rate_at_1_bar_per_s": -2.1, "its_range_over_the_methods": [-3.1, -1.5], "free_energy_of_reaction_eV": 2.93}}}}, {"cell": 3, "atoms_M_and_X": [14, 84], "chosen_for": "a low top", "outcome": "The path has one saddle.", "over_the_free_gas_and_the_bare_film_eV": {"before the top": {"r²SCAN+rVV10": -0.4, "r²SCAN": -0.22, "rev-vdW-DF2": -0.42, "PBE0-D3(BJ)": -0.42}, "top": {"r²SCAN+rVV10": 0.76, "r²SCAN": 0.99, "rev-vdW-DF2": 0.78, "PBE0-D3(BJ)": 0.78}, "products": {"r²SCAN+rVV10": 0.21, "r²SCAN": 0.46, "rev-vdW-DF2": 0.29, "PBE0-D3(BJ)": 0.19}}, "barrier_eV": {"r²SCAN+rVV10": 1.16, "r²SCAN": 1.21, "rev-vdW-DF2": 1.2, "PBE0-D3(BJ)": 1.2}, "r²SCAN+rVV10": {"zero-point_energies_to_add_eV": {"before the top": 0.05, "top": 0.04, "products": 0.12}, "top's_imaginary_wavenumber_with_the_rest_of_the_film_held_per_cm": 99, "bare_film": {"M's_neighbours_Å": "O 1.62, O 1.62, O 1.63, O 1.63", "X's_neighbours_Å": "Si 1.62, Si 1.65", "angles_at_X_from_M_degrees": [122], "distances_Å": {"M–X": 1.62}, "Bader_charges": {"M": 3.26, "X": -1.63}, "gap_at_Γ_eV": {"r²SCAN+rVV10": 6.27, "PBE0-D3(BJ)": 8.08}}, "before the top": {"distances_Å": {"M–X": 1.63, "M–Y": 4.35, "Y–H": 1.29, "X–H": 1.96}, "Bader_charges": {"M": 3.25, "X": -1.62, "Y": -0.36, "H": 0.34}, "Y's_neighbours_Å": "H 1.29", "gap_at_Γ_eV": {"r²SCAN+rVV10": 6.24, "PBE0-D3(BJ)": 8.08}}, "top": {"distances_Å": {"M–X": 1.77, "M–Y": 2.65, "Y–H": 1.67, "X–H": 1.1}, "Bader_charges": {"M": 3.21, "X": -1.55, "Y": -0.66, "H": 0.61}, "gap_at_Γ_eV": {"r²SCAN+rVV10": 5.6, "PBE0-D3(BJ)": 7.32}}, "products": {"distances_Å": {"M–X": 2.46, "M–Y": 2.06, "Y–H": 2.43, "X–H": 0.96}, "Bader_charges": {"M": 3.18, "X": -1.45, "Y": -0.75, "H": 0.64}, "Y's_neighbours_Å": "Si 2.06", "gap_at_Γ_eV": {"r²SCAN+rVV10": 6.21, "PBE0-D3(BJ)": 7.98}}, "atoms_about_M_at_the_top_Å": "Si(M) 0.00 0.00 0.00; O -0.78 -1.24 0.69; O -0.43 1.42 0.68; O -0.65 0.19 -1.49; O(X) 1.52 -0.05 0.91; H(H) 2.11 -0.56 0.14; Cl(Y) 1.95 -1.10 -1.42; Si 1.69 -0.40 2.57; O 0.27 -0.05 3.23; H 2.97 1.80 -0.28; H 1.30 -2.75 2.19; C 2.08 -2.18 2.70; O 2.86 0.57 3.11; H 3.05 -2.43 2.25", "rates": {"25 °C": {"log10_prefactor_per_s": 11.9, "log10_rate_once_there_per_s": -7.7, "log10_rate_at_1_bar_per_s": -8.2, "its_range_over_the_methods": [-12.0, -8.2], "free_energy_of_reaction_eV": 0.76}, "400 °C": {"log10_prefactor_per_s": 11.6, "log10_rate_once_there_per_s": 3.0, "log10_rate_at_1_bar_per_s": -0.7, "its_range_over_the_methods": [-2.4, -0.7], "free_energy_of_reaction_eV": 1.3}, "900 °C": {"log10_prefactor_per_s": 11.5, "log10_rate_once_there_per_s": 6.5, "log10_rate_at_1_bar_per_s": 1.9, "its_range_over_the_methods": [1.0, 1.9], "free_energy_of_reaction_eV": 1.98}}}}, {"cell": 3, "atoms_M_and_X": [18, 84], "chosen_for": "a low top", "outcome": "The path has one saddle. With the rest of the film held, the reacting atoms have no unstable vibration at the top, so their softest stands in for it, and any rate is rougher.", "over_the_free_gas_and_the_bare_film_eV": {"before the top": {"r²SCAN+rVV10": -0.4, "r²SCAN": -0.22, "rev-vdW-DF2": -0.42, "PBE0-D3(BJ)": -0.41}, "top": {"r²SCAN+rVV10": 0.81, "r²SCAN": 1.03, "rev-vdW-DF2": 0.73, "PBE0-D3(BJ)": 0.82}, "products": {"r²SCAN+rVV10": 0.17, "r²SCAN": 0.39, "rev-vdW-DF2": 0.22, "PBE0-D3(BJ)": 0.11}}, "barrier_eV": {"r²SCAN+rVV10": 1.21, "r²SCAN": 1.25, "rev-vdW-DF2": 1.16, "PBE0-D3(BJ)": 1.23}, "r²SCAN+rVV10": {"zero-point_energies_to_add_eV": {"before the top": 0.05, "top": 0.11, "products": 0.13}, "bare_film": {"M's_neighbours_Å": "O 1.62, O 1.63, O 1.65, C 1.84", "X's_neighbours_Å": "Si 1.62, Si 1.65", "angles_at_X_from_M_degrees": [122], "distances_Å": {"M–X": 1.65}, "Bader_charges": {"M": 3.16, "X": -1.63}, "gap_at_Γ_eV": {"r²SCAN+rVV10": 6.27, "PBE0-D3(BJ)": 8.08}}, "before the top": {"distances_Å": {"M–X": 1.67, "M–Y": 4.21, "Y–H": 1.29, "X–H": 1.95}, "Bader_charges": {"M": 3.15, "X": -1.62, "Y": -0.36, "H": 0.34}, "Y's_neighbours_Å": "H 1.29", "gap_at_Γ_eV": {"r²SCAN+rVV10": 6.25, "PBE0-D3(BJ)": 8.08}}, "top": {"distances_Å": {"M–X": 1.94, "M–Y": 2.32, "Y–H": 2.09, "X–H": 0.98}, "Bader_charges": {"M": 3.07, "X": -1.54, "Y": -0.75, "H": 0.69}, "gap_at_Γ_eV": {"r²SCAN+rVV10": 5.67, "PBE0-D3(BJ)": 7.42}}, "products": {"distances_Å": {"M–X": 4.04, "M–Y": 2.07, "Y–H": 2.12, "X–H": 0.97}, "Bader_charges": {"M": 3.07, "X": -1.46, "Y": -0.76, "H": 0.64}, "Y's_neighbours_Å": "Si 2.07", "gap_at_Γ_eV": {"r²SCAN+rVV10": 6.26, "PBE0-D3(BJ)": 8.09}}, "atoms_about_M_at_the_top_Å": "Si(M) 0.00 0.00 0.00; O 0.81 0.89 1.10; O -1.54 0.55 0.41; C -0.10 -1.81 0.35; O(X) -0.63 0.19 -1.82; Cl(Y) 1.94 -0.04 -1.27; H(H) 0.18 0.11 -2.39; H -0.70 -2.30 -0.42; H -0.59 -1.97 1.32; H 0.89 -2.29 0.36; Si -2.18 0.57 -2.30; O -3.13 -0.58 -1.71; O -2.46 2.06 -1.77; H 1.22 2.13 -2.93; O -2.35 0.68 -3.91", "rates": {"25 °C": {"log10_prefactor_per_s": 10.5, "log10_rate_once_there_per_s": -9.9, "log10_rate_at_1_bar_per_s": -10.4, "its_range_over_the_methods": [-14.0, -9.4], "free_energy_of_reaction_eV": 0.72}, "400 °C": {"log10_prefactor_per_s": 11.0, "log10_rate_once_there_per_s": 1.9, "log10_rate_at_1_bar_per_s": -1.7, "its_range_over_the_methods": [-3.4, -1.2], "free_energy_of_reaction_eV": 1.26}, "900 °C": {"log10_prefactor_per_s": 11.1, "log10_rate_once_there_per_s": 5.9, "log10_rate_at_1_bar_per_s": 1.3, "its_range_over_the_methods": [0.4, 1.6], "free_energy_of_reaction_eV": 1.94}}}}], "run_times": ["r²SCAN+rVV10 relaxation of the film alone, in VASP, 3 runs (125 atoms): 247 to 296 s each on 16 vCPUs (AMD EPYC, Intel Xeon).", "a search for the reaction's paths with the learned potential PET-MAD and D3(BJ), 3 runs (127 atoms): 6,247 to 6,641 s each on 8 vCPUs (AMD EPYC, Intel Xeon).", "r²SCAN+rVV10 search for the saddle and its two sides, in VASP, with the learned potential PET-MAD choosing the steps, 6 runs (127 atoms): 1,547 to 17,663 s each on 16 vCPUs (AMD EPYC, Intel Xeon).", "r²SCAN+rVV10 relaxation of the products, in VASP, with the learned potential PET-MAD choosing the steps, 6 runs (127 atoms): 185 to 441 s each on 16 vCPUs (AMD EPYC).", "single points in r²SCAN+rVV10, then rev-vdW-DF2, then r²SCAN, then PBE0-D3(BJ), in VASP, 22 runs (2 to 127 atoms): 176 to 2,097 s each on 16 vCPUs (AMD EPYC, Intel Xeon).", "r²SCAN+rVV10 vibrations of the reacting atoms, by finite differences, in VASP, 24 runs (125 to 127 atoms): 700 to 2,221 s each on 16 vCPUs (AMD EPYC, Intel Xeon).", "r²SCAN+rVV10 single points with no spin, opposed spins and as a triplet, in VASP, 12 runs (127 atoms): 476 to 1,071 s each on 16 vCPUs (AMD EPYC, Intel Xeon).", "r²SCAN+rVV10 relaxation of the film once the gas is taken out, in VASP, with the learned potential PET-MAD choosing the steps, 6 runs (125 atoms): 224 to 448 s each on 16 vCPUs (AMD EPYC, Intel Xeon).", "r²SCAN+rVV10 relaxation and vibrations of the free gas, in VASP (2 atoms): 303 s on 16 vCPUs (Intel Xeon)."]}